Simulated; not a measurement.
{"material": "amorphous B₀.₉Al₀.₁O₁.₅ on monolayer WS₂", "family": "amorphous insulators on monolayer channels", "design": {"channel": "WS2", "host": "B", "guest": "Al", "share": 0.1, "nitrogen": 0}, "what": "one periodic stack of amorphous B₀.₉Al₀.₁O₁.₅ and monolayer WS₂, with two interfaces", "formula": "Al6W12B52H8O91S24", "method": "A stack is periodic, with one perfect trigonal prismatic sheet of 12 formula units between the two faces of a film of the insulator. The film was melted and quenched alone by the learned potential PET-MAD, with every mass set to 25 u, and four hydrogens on each face, which extra anions balance (two H₂O in an oxide). Restraints kept it within 21 Å, the anions apart, and each hydrogen on an anion near its face. That potential, with D3's dispersion, laid the sheet on the film and set the stack's height. Then r²SCAN+rVV10 relaxed its atoms for up to about eight steps at Γ, and r²SCAN at one other k-point lined up the sheet and the film's middle by the potentials at their atoms. The insulator's edges are medians over 6 cells of the glass alone, which PET-MAD quenched and r²SCAN relaxed. They are from PBE0 with 1/ε∞ of exact exchange, in one snapshot of PET-MAD's zero-point and 300 K vibrations. The sheet is cut from the 2H crystal, as r²SCAN+rVV10 relaxes that. Its edges are the free sheet's in HSE06, each moved as spin–orbit coupling moves r²SCAN's. The code is our DFT code, but for the crystal, the spin–orbit shifts and the glass's ε∞, which are VASP's.", "check_against_measurements": {"summary": "This method failed its check, against 20 barriers for holes by photoemission on MoS₂ and WS₂ of one or more layers. A change of insulator was 1.31 eV off (root mean square), where 0.5 was allowed and predicting no change gives 1.28. The values were 1.0 eV off, and the worst, one each of TiO₂ and ZnO, 2.5 eV. Three changes of channel on silica were 0.95 eV off, against 0.57. Six conduction edges by internal photoemission were from 0.4 eV too low to 1.4 eV too high. These figures are from before hydrogen was tethered to the anions in the melt. The channel's gap, which the barrier for electrons subtracts, is unchecked, as are the density, the permittivity and the bonds.", "properties": {}}, "caveats": ["The barriers rest on the dipoles of the film's faces, which the potential and the assumed amount of hydrogen set, and the standard errors leave that out. The potential feels no long-range field, and nothing keeps a film unpolarised. So a stack's barriers are for the film's middle, between faces whose own can differ by 2 eV. An insulator that is grown on a sheet may meet it quite differently, and its screening of the sheet's gap isn't included.", "A stack has a gap if r²SCAN gives it over 0.3 eV at its one k-point. The others are averaged in, and the mean is unsound if they are the majority.", "By our own rule, a cell is partly crystallised if its cations' strongest Bragg peak is over half a perfect crystal's. Glassy ones have 0.15 to 0.4 of it, and some lie between.", "The hybrid's gaps of these glasses can miss those of real films by about 2 eV either way. Silica's is 9.9 eV against a measured 8.9 (Afanas'ev and Stesmans, 2000).", "The quick quench leaves defects in some films, such as molecules of water, or silicon with under four anions."], "this_stack": {"electron_barrier_ev": 4.338, "hole_barrier_ev": 3.605, "r2scan_gap_at_one_k_point_ev": 2.458}, "mean_of_all_stacks": {"electron_barrier_ev": 3.045, "hole_barrier_ev": 4.897, "percent_with_a_gap": 100.0}, "partly_crystallised": false, "strongest_bragg_peak_of_the_cations": 0.206, "closest_pair_across_without_hydrogen": {"atoms": "S–B", "angstrom": 2.96}, "hydrogens_on_no_anion": 0, "oxygens_with_two_or_more_hydrogens": 0, "quench_ps": 15.3, "structure_from_learned_potential": {"lattice_angstrom": [[10.97, 0.0, 0.0], [-5.485, 9.5, 0.0], [0.0, 0.0, 28.626]], "sites_fractional": [["W", 0.167, 0.6821, 0.053], ["S", 0.8331, 0.3477, 0.999], ["S", 0.8349, 0.35, 0.1081], ["W", 0.3334, 0.0153, 0.0532], ["S", 0.0006, 0.6821, 0.9986], ["S", 0.0007, 0.6816, 0.108], ["W", 0.1667, 0.182, 0.0529], ["S", 0.8339, 0.8492, 0.9998], ["S", 0.8335, 0.8485, 0.1085], ["W", 0.3335, 0.5157, 0.0529], ["S", 0.9992, 0.1814, 0.9985], ["S", 0.002, 0.1839, 0.1079], ["W", 0.5007, 0.8496, 0.0538], ["S", 0.167, 0.5159, 0.9982], ["S", 0.1672, 0.5162, 0.1073], ["W", 0.501, 0.349, 0.0525], ["S", 0.1667, 0.0149, 0.9986], ["S", 0.1677, 0.0172, 0.1077], ["W", 0.6673, 0.6818, 0.0535], ["S", 0.3335, 0.3492, 0.9983], ["S", 0.3347, 0.3488, 0.1068], ["W", 0.8339, 0.0159, 0.0539], ["S", 0.5015, 0.6841, 0.9992], ["S", 0.4998, 0.6815, 0.1077], ["W", 0.6672, 0.182, 0.0538], ["S", 0.3344, 0.8488, 0.9988], ["S", 0.3329, 0.8489, 0.1078], ["W", 0.834, 0.5153, 0.0531], ["S", 0.5008, 0.1812, 0.9985], ["S", 0.4996, 0.1832, 0.1077], ["W", 0.0009, 0.8486, 0.0537], ["S", 0.6681, 0.5163, 0.9983], ["S", 0.6666, 0.5146, 0.1076], ["W", 0.0006, 0.349, 0.0531], ["S", 0.6672, 0.0156, 0.9994], ["S", 0.6671, 0.0157, 0.1087], ["B", 0.0639, 0.6635, 0.778], ["O", 0.8249, 0.4059, 0.3503], ["B", 0.8119, 0.2869, 0.3719], ["O", 0.5635, 0.5113, 0.4457], ["O", 0.0753, 0.452, 0.5975], ["B", 0.2306, 0.8276, 0.8874], ["O", 0.2298, 0.394, 0.8853], ["O", 0.891, 0.4275, 0.2692], ["O", 0.8545, 0.1888, 0.2712], ["B", 0.1496, 0.2735, 0.8623], ["O", 0.8336, 0.9939, 0.6478], ["B", 0.4629, 0.3908, 0.4678], ["O", 0.7666, 0.9103, 0.2309], ["B", 0.4632, 0.7026, 0.6872], ["O", 0.8519, 0.5994, 0.3062], ["O", 0.2145, 0.2003, 0.8431], ["O", 0.838, 0.2505, 0.4986], ["B", 0.4878, 0.229, 0.6907], ["B", 0.0225, 0.3848, 0.6369], ["B", 0.3494, 0.8446, 0.3026], ["B", 0.9422, 0.2204, 0.5043], ["O", 0.8363, 0.8113, 0.6028], ["B", 0.6435, 0.1409, 0.6759], ["O", 0.1759, 0.4982, 0.4251], ["B", 0.3859, 0.5006, 0.2123], ["B", 0.5722, 0.5531, 0.4011], ["O", 0.8869, 0.5629, 0.698], ["B", 0.1703, 0.4547, 0.3812], ["O", 0.376, 0.9008, 0.8847], ["O", 0.207, 0.7828, 0.6492], ["B", 0.39, 0.7293, 0.2166], ["O", 0.214, 0.7758, 0.3222], ["B", 0.8553, 0.472, 0.3082], ["O", 0.1801, 0.897, 0.2077], ["O", 0.7763, 0.1618, 0.3502], ["O", 0.4477, 0.6437, 0.2181], ["O", 0.1787, 0.5418, 0.3449], ["O", 0.0859, 0.0635, 0.4243], ["O", 0.292, 0.9327, 0.7373], ["B", 0.4343, 0.0628, 0.6295], ["O", 0.9453, 0.9173, 0.8916], ["O", 0.1338, 0.5167, 0.5041], ["B", 0.7812, 0.8889, 0.2764], ["O", 0.4514, 0.3102, 0.7164], ["B", 0.6387, 0.3596, 0.5077], ["O", 0.3297, 0.3215, 0.4525], ["O", 0.3986, 0.6422, 0.6456], ["O", 0.9314, 0.125, 0.5353], ["O", 0.8025, 0.7781, 0.2906], ["O", 0.1411, 0.1159, 0.522], ["O", 0.7764, 0.9732, 0.3108], ["O", 0.6068, 0.223, 0.7025], ["Al", 0.9935, 0.5791, 0.8683], ["B", 0.0963, 0.1136, 0.2655], ["O", 0.1426, 0.3224, 0.3694], ["O", 0.6089, 0.5354, 0.7482], ["O", 0.5552, 0.1141, 0.2186], ["O", 0.4441, 0.6034, 0.8953], ["B", 0.0359, 0.0938, 0.5508], ["O", 0.065, 0.2878, 0.4739], ["O", 0.1061, 0.6435, 0.7325], ["O", 0.4144, 0.9636, 0.2776], ["B", 0.5804, 0.5106, 0.2509], ["O", 0.344, 0.9728, 0.5979], ["B", 0.1287, 0.3246, 0.218], ["O", 0.4536, 0.4893, 0.3722], ["O", 0.0056, 0.0554, 0.7988], ["B", 0.0101, 0.8339, 0.8873], ["B", 0.0675, 0.8751, 0.2348], ["O", 0.5942, 0.7296, 0.5953], ["O", 0.7154, 0.7142, 0.8955], ["O", 0.9992, 0.5579, 0.8074], ["B", 0.8578, 0.1272, 0.6569], ["O", 0.4684, 0.4425, 0.2209], ["B", 0.7025, 0.7063, 0.5925], ["O", 0.0314, 0.3652, 0.2261], ["Al", 0.2704, 0.7888, 0.7037], ["B", 0.9229, 0.3252, 0.2566], ["B", 0.4422, 0.4612, 0.3261], ["B", 0.2545, 0.6745, 0.3306], ["B", 0.7923, 0.5437, 0.6636], ["O", 0.9769, 0.8531, 0.3717], ["O", 0.4084, 0.1578, 0.6529], ["O", 0.0192, 0.0385, 0.5938], ["O", 0.7927, 0.0414, 0.8259], ["B", 0.4859, 0.9813, 0.236], ["B", 0.2056, 0.9229, 0.7706], ["O", 0.0266, 0.4538, 0.6786], ["B", 0.9333, 0.1035, 0.826], ["B", 0.031, 0.9595, 0.3979], ["O", 0.7342, 0.9356, 0.9], ["B", 0.3733, 0.466, 0.8905], ["O", 0.011, 0.2196, 0.8548], ["O", 0.4607, 0.1427, 0.8695], ["O", 0.8404, 0.2929, 0.418], ["B", 0.7312, 0.492, 0.581], ["O", 0.2491, 0.6763, 0.2181], ["O", 0.1102, 0.1934, 0.2277], ["O", 0.1662, 0.6877, 0.8879], ["O", 0.0714, 0.98, 0.2617], ["O", 0.9558, 0.7432, 0.2347], ["B", 0.8004, 0.857, 0.8958], ["O", 0.311, 0.3754, 0.3068], ["B", 0.0013, 0.5459, 0.6995], ["B", 0.79, 0.2937, 0.462], ["O", 0.2241, 0.0479, 0.7922], ["O", 0.6852, 0.5833, 0.5729], ["Al", 0.1676, 0.1957, 0.4692], ["B", 0.2484, 0.83, 0.6043], ["B", 0.7097, 0.0091, 0.8661], ["Al", 0.1933, 0.5838, 0.5607], ["O", 0.6888, 0.3283, 0.4675], ["B", 0.8324, 0.6736, 0.2604], ["O", 0.6973, 0.588, 0.6703], ["B", 0.139, 0.0906, 0.8093], ["O", 0.4839, 0.8718, 0.2131], ["O", 0.5599, 0.5108, 0.2985], ["O", 0.4847, 0.3458, 0.7981], ["O", 0.8903, 0.426, 0.8983], ["O", 0.714, 0.5806, 0.2345], ["B", 0.4819, 0.0329, 0.875], ["O", 0.9714, 0.2415, 0.6391], ["B", 0.4496, 0.6542, 0.6005], ["O", 0.1011, 0.8004, 0.7902], ["O", 0.202, 0.744, 0.5675], ["B", 0.5182, 0.3958, 0.7543], ["O", 0.3941, 0.7481, 0.314], ["O", 0.1552, 0.9018, 0.8895], ["O", 0.7658, 0.1442, 0.6853], ["B", 0.8008, 0.1097, 0.3104], ["Al", 0.8249, 0.7145, 0.3456], ["Al", 0.4034, 0.2415, 0.8435], ["O", 0.0992, 0.1592, 0.3107], ["O", 0.9265, 0.6939, 0.8814], ["B", 0.1862, 0.2887, 0.3293], ["O", 0.6971, 0.6552, 0.3852], ["B", 0.6278, 0.607, 0.7068], ["O", 0.5565, 0.0602, 0.6403], ["O", 0.7167, 0.3967, 0.5473], ["O", 0.7952, 0.4863, 0.6218], ["O", 0.4393, 0.3808, 0.8898], ["O", 0.5093, 0.347, 0.505], ["B", 0.8937, 0.9493, 0.6152], ["O", 0.2506, 0.4223, 0.1977], ["O", 0.3617, 0.6043, 0.5645], ["O", 0.6174, 0.055, 0.8704], ["B", 0.1291, 0.4423, 0.4687], ["O", 0.578, 0.6956, 0.703], ["O", 0.4089, 0.7633, 0.7144], ["H", 0.5977, 0.1175, 0.1888], ["H", 0.2195, 0.745, 0.2125], ["H", 0.7555, 0.8374, 0.2096], ["H", 0.254, 0.9939, 0.2072], ["H", 0.5483, 0.6491, 0.896], ["H", 0.7798, 0.6749, 0.8894], ["H", 0.5368, 0.4321, 0.8998], ["H", 0.8718, 0.3366, 0.8866]]}, "structure_after_r2scan": {"lattice_angstrom": [[10.97, 0.0, 0.0], [-5.485, 9.5, 0.0], [0.0, 0.0, 28.626]], "sites_fractional": [["W", 0.1498, 0.68, 0.0554], ["S", 0.8159, 0.3468, 0.001], ["S", 0.8172, 0.3471, 0.1109], ["W", 0.3163, 0.0135, 0.0559], ["S", 0.9828, 0.6799, 0.0008], ["S", 0.984, 0.68, 0.1108], ["W", 0.1492, 0.1799, 0.0557], ["S", 0.8166, 0.8463, 0.0019], ["S", 0.8167, 0.8468, 0.1109], ["W", 0.3165, 0.514, 0.0557], ["S", 0.9827, 0.1799, 0.0006], ["S", 0.9832, 0.1806, 0.1106], ["W", 0.4837, 0.8476, 0.0558], ["S", 0.15, 0.5134, 0.0004], ["S", 0.1492, 0.5136, 0.11], ["W", 0.4835, 0.3464, 0.0563], ["S", 0.1498, 0.0133, 0.0008], ["S", 0.1495, 0.0142, 0.1104], ["W", 0.6496, 0.6794, 0.0561], ["S", 0.3171, 0.3468, 0.0017], ["S", 0.3161, 0.3465, 0.1105], ["W", 0.8165, 0.0139, 0.0559], ["S", 0.4839, 0.6815, 0.0013], ["S", 0.4833, 0.6804, 0.1104], ["W", 0.65, 0.1802, 0.0561], ["S", 0.317, 0.8475, 0.0009], ["S", 0.3163, 0.8465, 0.1104], ["W", 0.8168, 0.5134, 0.056], ["S", 0.4834, 0.18, 0.0012], ["S", 0.4828, 0.1795, 0.1112], ["W", 0.9837, 0.8465, 0.056], ["S", 0.6493, 0.5122, 0.0013], ["S", 0.6503, 0.5132, 0.111], ["W", 0.983, 0.3469, 0.0555], ["S", 0.6501, 0.0143, 0.0009], ["S", 0.6502, 0.0135, 0.1109], ["B", 0.0574, 0.6207, 0.7719], ["O", 0.8557, 0.457, 0.3517], ["B", 0.8288, 0.3268, 0.3676], ["O", 0.5829, 0.5458, 0.4456], ["O", 0.0326, 0.4378, 0.5834], ["B", 0.2129, 0.761, 0.8825], ["O", 0.2253, 0.326, 0.8946], ["O", 0.9232, 0.4764, 0.2707], ["O", 0.9225, 0.2527, 0.2697], ["B", 0.1499, 0.2102, 0.8689], ["O", 0.7903, 0.9758, 0.6334], ["B", 0.4735, 0.4276, 0.4664], ["O", 0.8016, 0.9523, 0.2294], ["B", 0.433, 0.6321, 0.6909], ["O", 0.8904, 0.6521, 0.3076], ["O", 0.2208, 0.1465, 0.8468], ["O", 0.8362, 0.2615, 0.4934], ["B", 0.4433, 0.2033, 0.6955], ["B", 0.986, 0.3657, 0.6226], ["B", 0.3621, 0.8846, 0.3161], ["B", 0.9391, 0.2294, 0.499], ["O", 0.8072, 0.7889, 0.5974], ["B", 0.5929, 0.1216, 0.6654], ["O", 0.164, 0.5015, 0.417], ["B", 0.443, 0.591, 0.2138], ["B", 0.6003, 0.5888, 0.4007], ["O", 0.8723, 0.5384, 0.6942], ["B", 0.1822, 0.4692, 0.3738], ["O", 0.3588, 0.8313, 0.8792], ["O", 0.2035, 0.7375, 0.6408], ["B", 0.4457, 0.8137, 0.2294], ["O", 0.2202, 0.7985, 0.3288], ["B", 0.8895, 0.5231, 0.3094], ["O", 0.2368, 0.9537, 0.212], ["O", 0.7896, 0.2116, 0.3396], ["O", 0.5064, 0.7306, 0.2267], ["O", 0.1987, 0.5627, 0.3384], ["O", 0.1291, 0.1017, 0.4291], ["O", 0.2792, 0.8936, 0.7283], ["B", 0.3627, 0.0417, 0.6327], ["O", 0.9334, 0.8581, 0.8945], ["O", 0.141, 0.5398, 0.4959], ["B", 0.8257, 0.9424, 0.2748], ["O", 0.4167, 0.2716, 0.73], ["B", 0.6378, 0.368, 0.5017], ["O", 0.3378, 0.3796, 0.4559], ["O", 0.3778, 0.5654, 0.6489], ["O", 0.9217, 0.1236, 0.5265], ["O", 0.8553, 0.8394, 0.2922], ["O", 0.1535, 0.1557, 0.5271], ["O", 0.818, 0.0306, 0.3071], ["O", 0.5699, 0.2041, 0.6966], ["Al", 0.9706, 0.5191, 0.86], ["B", 0.1393, 0.178, 0.2505], ["O", 0.1715, 0.3445, 0.3602], ["O", 0.6207, 0.4826, 0.7525], ["O", 0.582, 0.1912, 0.2469], ["O", 0.4336, 0.5411, 0.9061], ["B", 0.0259, 0.1, 0.5473], ["O", 0.0651, 0.3035, 0.4711], ["O", 0.0932, 0.6048, 0.7248], ["O", 0.4272, 0.0137, 0.2972], ["B", 0.6308, 0.5801, 0.2496], ["O", 0.2584, 0.9533, 0.6043], ["B", 0.1865, 0.414, 0.2157], ["O", 0.4867, 0.5197, 0.3701], ["O", 0.0104, 0.9989, 0.803], ["B", 0.9964, 0.7742, 0.8862], ["B", 0.1113, 0.9336, 0.2297], ["O", 0.5623, 0.7057, 0.5977], ["O", 0.7043, 0.6555, 0.8994], ["O", 0.9819, 0.5106, 0.7985], ["B", 0.8131, 0.1098, 0.6399], ["O", 0.5224, 0.5276, 0.2181], ["B", 0.6705, 0.6831, 0.592], ["O", 0.0861, 0.4482, 0.2274], ["Al", 0.2598, 0.7486, 0.6965], ["B", 0.9747, 0.3904, 0.2569], ["B", 0.4834, 0.506, 0.3232], ["B", 0.269, 0.7024, 0.3335], ["B", 0.7709, 0.5171, 0.6623], ["O", 0.008, 0.8928, 0.3763], ["O", 0.349, 0.1376, 0.6602], ["O", 0.9876, 0.0158, 0.5849], ["O", 0.7953, 0.9848, 0.8283], ["B", 0.5152, 0.0523, 0.2587], ["B", 0.2072, 0.8816, 0.7665], ["O", 0.0027, 0.4276, 0.6665], ["B", 0.9357, 0.0426, 0.8309], ["B", 0.0676, 0.9968, 0.4033], ["O", 0.7215, 0.8766, 0.9016], ["B", 0.3681, 0.4039, 0.9006], ["O", 0.0113, 0.1545, 0.8613], ["O", 0.4522, 0.079, 0.8753], ["O", 0.8456, 0.3097, 0.4133], ["B", 0.7093, 0.4762, 0.5791], ["O", 0.3043, 0.7551, 0.228], ["O", 0.1678, 0.2816, 0.2195], ["O", 0.1434, 0.6208, 0.8808], ["O", 0.0903, 0.0446, 0.2351], ["O", 0.0123, 0.7998, 0.2394], ["B", 0.7885, 0.7984, 0.8987], ["O", 0.3561, 0.4213, 0.3017], ["B", 0.9839, 0.5168, 0.6921], ["B", 0.7923, 0.3081, 0.4567], ["O", 0.232, 0.003, 0.7914], ["O", 0.6489, 0.5566, 0.5743], ["Al", 0.1878, 0.2348, 0.474], ["B", 0.2116, 0.8098, 0.6006], ["B", 0.702, 0.9484, 0.8658], ["Al", 0.1703, 0.582, 0.5559], ["O", 0.6903, 0.3422, 0.4612], ["B", 0.8838, 0.7333, 0.2623], ["O", 0.6719, 0.5538, 0.6727], ["B", 0.1465, 0.0401, 0.8117], ["O", 0.5344, 0.9576, 0.2337], ["O", 0.6051, 0.5687, 0.2972], ["O", 0.5043, 0.3023, 0.8078], ["O", 0.8548, 0.3606, 0.8852], ["O", 0.7663, 0.6477, 0.2345], ["B", 0.4685, 0.9647, 0.874], ["O", 0.9289, 0.2214, 0.6219], ["B", 0.4181, 0.6171, 0.6041], ["O", 0.111, 0.7572, 0.7876], ["O", 0.1746, 0.7425, 0.5596], ["B", 0.5158, 0.3513, 0.7641], ["O", 0.4137, 0.7925, 0.3255], ["O", 0.1413, 0.8388, 0.888], ["O", 0.7198, 0.1306, 0.6655], ["B", 0.8417, 0.1659, 0.3051], ["Al", 0.8573, 0.7616, 0.3475], ["Al", 0.4109, 0.1921, 0.851], ["O", 0.1526, 0.199, 0.298], ["O", 0.9099, 0.6366, 0.8767], ["B", 0.2288, 0.3246, 0.3206], ["O", 0.7259, 0.6942, 0.3862], ["B", 0.6044, 0.5478, 0.7137], ["O", 0.4867, 0.0359, 0.6353], ["O", 0.7103, 0.3964, 0.5422], ["O", 0.7726, 0.466, 0.6191], ["O", 0.4413, 0.3253, 0.8983], ["O", 0.5094, 0.3587, 0.4985], ["B", 0.86, 0.9296, 0.6054], ["O", 0.3086, 0.5198, 0.1982], ["O", 0.3287, 0.5908, 0.5692], ["O", 0.6026, 0.986, 0.8661], ["B", 0.1279, 0.4566, 0.4623], ["O", 0.5207, 0.6039, 0.7175], ["O", 0.3936, 0.7189, 0.7099], ["H", 0.6348, 0.2091, 0.2184], ["H", 0.2725, 0.8221, 0.2214], ["H", 0.7967, 0.8809, 0.2086], ["H", 0.2979, 0.0479, 0.2007], ["H", 0.5379, 0.5906, 0.9041], ["H", 0.7683, 0.6168, 0.8903], ["H", 0.54, 0.3818, 0.9068], ["H", 0.8233, 0.2725, 0.8697]]}, "definitions": "The barrier for holes is the channel's valence edge less the insulator's, and that for electrons is the insulator's conduction edge less the channel's. By our own rule, the glass's valence edge passes over one filled level for every 20 anions, which in oxides usually puts it 0.2 to 0.7 eV under the highest, and with nitrogen can put it further. Its conduction edge passes over up to as many empty levels that are spread over fewer than ten atoms.", "run_times": ["r²SCAN and HSE06 on the channel in our DFT code, 2 runs (3 to 12 atoms): 22 to 28 s each on 16 vCPUs (AMD EPYC, Intel Xeon).", "melt, quench and vibrations of the glass with PET-MAD, 6 runs (130 atoms): 1,109 to 1,446 s each on 4 vCPUs (Intel Xeon).", "r²SCAN relaxation of the glass in our DFT code, 6 runs (130 atoms): 233 to 2,054 s each on 16 vCPUs (AMD EPYC, Intel Xeon).", "levels of the glass in our DFT code, once with HSE06 and twice with dielectric-dependent PBE0, 6 runs (130 atoms): 219 to 491 s each on 16 vCPUs (AMD EPYC, Intel Xeon).", "melt and quench of the film with PET-MAD, 16 runs (157 atoms): 1,131 to 3,409 s each on 4 vCPUs (AMD EPYC, Intel Xeon).", "relaxation of the sheet on the film with PET-MAD and D3, 16 runs (193 atoms): 766 to 889 s each on 4 vCPUs (AMD EPYC).", "r²SCAN+rVV10 relaxation of the stack in our DFT code, 16 runs (193 atoms): 57 to 166 s each on 16 vCPUs (AMD EPYC, Intel Xeon)."]}